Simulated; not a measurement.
{"formula": "La2FeGa6", "space_group": "Fm-3m", "property": "relaxed structure and formation energy", "method": {"name": "r²SCAN", "program": "dft", "known_error": "On magnetic metals in our tests, it missed measured formation enthalpies by 0.08 eV per atom and volumes by 2% on average. Its competing phases and elements may have used any of our builds. Put on one zero, their energies agreed within 0.13 meV per atom in nine of ten, but about one magnetic run in fifty ended in another state."}, "notes": ["A learned potential took the relaxation's first steps, and DFT finished it. No distortion of lower symmetry was looked for, except any that an order of spins or orbitals brings, so the crystal may be unstable against one.", "The hull is built from a list of measured and predicted phases of these elements, in the same method. Most of those were relaxed by a learned potential and then loosely by DFT, which in a few left the potential's cell as it was.", "In our tests the cohesive energies of 22 transition metals missed by 0.4 eV per atom on average, and a compound carries its elements' errors in proportion.", "The states at the Fermi level are averaged over about 0.1 eV.", "The formation energy is relative to double hcp La, ferromagnetic bcc Fe and α-Ga.", "Our list of phases has no other structure of this formula, so none was compared.", "r²SCAN puts the magnetic metals Cr, Fe and Co too low in energy beside many of their compounds, so one that has been made can seem unstable, most of all where that element is among its competing phases. In our tests, the formation energies of CoSb, Co₂P, Zr₂Co, HfCo₂, FeGe, FeSi and Cr₃Si lay about 0.1 to 0.2 eV per atom above measured ones, but those of Pt's alloys with Cr or Fe (CrPt₃, FePt, FePt₃ and Fe₃Pt) lay about as far below.", "r²SCAN can give a metal moments that are too large, or that the real one lacks, and can choose the wrong order."], "structure": {"cell": {"a": 8.969}, "sites": [["La", "8c", 0.25, 0.25, 0.25], ["Fe", "4a", 0, 0, 0], ["Ga", "24e", 0.2836, 0, 0]], "relaxed_in": "r²SCAN", "before_relaxation": {"source": "a guess, made by putting other elements into a known structure and scaling its cell", "space_group": "Fm-3m", "cell": {"a": 8.942}, "sites": [["La", "8c", 0.25, 0.25, 0.25], ["Fe", "4a", 0, 0, 0], ["Ga", "24e", 0.2831, 0, 0]]}}, "values": {"formation_energy_eV_per_atom": -0.559, "energy_above_hull_meV_per_atom": 59, "cohesive_energy_eV_per_atom": 3.84, "band_gap_eV": 0.0, "states_at_fermi_level_per_eV_per_atom": 0.32, "unenhanced_sommerfeld_coefficient_mJ_per_K2_per_mol_of_atoms": 0.76, "density_g_per_cm3": 6.92, "volume_Å3_per_atom": 20.04, "magnetic_order": "ferromagnetic", "kind_of_order_is_decided_in_this_method": true, "net_moment_μB_per_formula_unit": 2.56, "dimensions_of_bonding": 3, "is_polar": false, "nearest_neighbours_Å": {"Fe–Ga": 2.54, "La–Ga": 3.19}, "neighbours": {"La": "12 Ga at 3.19 Å [cuboctahedron]", "Fe": "6 Ga at 2.54 Å [octahedron]", "Ga": "1 Fe at 2.54 Å, 4 Ga at 2.74 Å and 4 La at 3.19 Å"}, "shortest_distances_of_other_pairs_Å": {"La–Fe": 3.88}, "lowest_mixture_of_other_formulas": [{"formula": "LaGa3", "space_group": "C2/m", "share_of_atoms": 0.444, "formation_energy_eV_per_atom": -0.682, "structure_is_by_analogy": true}, {"formula": "La3Ga8", "space_group": "Immm", "share_of_atoms": 0.407, "formation_energy_eV_per_atom": -0.727, "structure_is_from": "Alexandria"}, {"formula": "Fe3Ga", "space_group": "Pm-3m", "share_of_atoms": 0.148, "formation_energy_eV_per_atom": -0.126, "structure_is_from": "the Materials Project"}], "energy_above_that_mixture_meV_per_atom": 59}, "run_times": {"relaxation_and_ground_state": ["The learned potential PET-OMat, first guess at the structure, which DFT may not use (9 atoms): 9 s on 4 vCPUs (AMD EPYC).", "r²SCAN single point, 6 runs: from 6 s (9 atoms, 6×6×6 k-mesh, light settings) to 22 s (18 atoms, 108 k-points, spin-polarised, light settings) on 4 vCPUs (Intel Xeon), summing to 78 s.", "r²SCAN single point, 3 runs (spin-polarised): from 7 s (18 atoms, 108 k-points, light settings) to 21 s (18 atoms, 256 k-points) on 16 vCPUs, summing to 43 s.", "r²SCAN relaxation, 2 runs (spin-polarised, 4 steps): 8 s (9 atoms, 6×6×6 k-mesh) and 8 s (18 atoms, 108 k-points) on 16 vCPUs (AMD EPYC).", "r²SCAN single point with band energies (9 atoms, 8×8×8 k-mesh, bands at 68 k-points, spin-polarised): 12 s on 16 vCPUs (AMD EPYC).", "Together these used 25 vCPU-minutes."]}}